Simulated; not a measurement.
{"material": "amorphous SiO₂/largely crystalline HfO₂ with an oxide layer of 50% Mo and 50% Ta", "family": "dipole layers between amorphous silica and largely crystalline hafnia", "design": {"dopant": "Mo", "codopant": "Ta", "share": 50}, "added_cations_1e14_per_cm2": {"Mo": 3.63, "Ta": 3.63}, "method": "Learned potentials made this structure. NEP89 quenched the two films, and PET-MAD relaxed them, and then, with every mass set to 25 u, melted the middle of the stack at 5000 K, held it at 3200 K for 4.5 ps, cooled it to 1400 K in 9 ps and then to 100 K, and relaxed it. r²SCAN at 500 eV (PAW, Γ point, dipole correction) then relaxed it for up to 12 steps, towards 0.12 eV/Å. Atoms tagged 0 stayed where the potentials put them, and those tagged 2 moved as one body. The undoped stacks' and crystalline oxides' values were calculated beforehand in the DFT code, with the same PAW files. A threshold shift is the vacuum step of a blank, which is the same stack with a layer of HfO₂, less this stack's.", "check_against_measurements": "This method missed its check: for six elements, differences between mean shifts were 0.32 V off, where 0.25 was allowed and predicting no change gives 0.44. That supports a large change's direction, and not its size. The other quantities are unchecked. No measured shift was compared for Mo.", "limits": "There is no silicon channel, gate metal or fixed charge, and the layer was put at the interface by hand. The potentials have no explicit long-range electrostatics. PET-MAD's energies favour large dipoles more than r²SCAN's do, so it probably exaggerates differences between layers. The slab's free faces can set its gap. The melt's height is fixed by an assumed volume for each oxide, which the added thickness mostly repeats.", "note": "This is one small glass. Its step scatters from glass to glass by 0.6 to 1.2 V, depending on the layer, so only the mean of many is a prediction. A state's shares are as the DFT code divides it among the atoms, and another division would give other shares.", "zero_of_the_shifts": "The blank only adds HfO₂ to HfO₂, which should shift nothing, yet its vacuum step lies 0.26 ± 0.05 V from that of the stack with no layer, for an unknown cause. So the zero of these shifts is unsure by about that much, and those from the blank were mostly more negative than the measured ones.", "threshold_shift_of_all_cells_V": {"mean": -0.344, "standard_error": 0.074, "cells": 125, "mean_from_the_stack_with_no_layer": -0.078}, "r2SCAN": {"vacuum_step_hafnia_less_silica_eV": -0.751, "slab_gap_eV": 2.116, "highest_filled_state_shares": {"O": 0.95, "Si": 0.0, "Hf": 0.05, "Mo": 0.0, "Ta": 0.0}, "lowest_empty_state_shares": {"O": 0.38, "Si": 0.0, "Hf": 0.03, "Mo": 0.58, "Ta": 0.02}, "threshold_shift_V": -0.601, "largest_force_left_eV_per_angstrom": 0.113, "dopants": {"Mo": {"effective_coordination_number": 4.14, "oxygen_bond_angstrom": 1.797, "share_of_its_oxygens_on_Si": 0.12, "share_of_its_oxygens_on_Hf": 0.59}, "Ta": {"effective_coordination_number": 4.55, "oxygen_bond_angstrom": 1.898, "share_of_its_oxygens_on_Si": 0.4, "share_of_its_oxygens_on_Hf": 0.27}}, "Si_O_Si_bridges": 43, "oxygens_on_one_Si": 10, "O_O_bonds": 0}, "structure_from_the_learned_potentials": {"cell_angstrom": [10.5, 10.5, 30.0], "elements": "O O O O Si O O Si O Si O Si O O O O O Si Si O O Si Si Si O Si O O O Si O O O Si Si O O O Si O Si O O Si O Si O O Si O O O O O Si O O O O O O Si O Si Si O O O Si O O Si O O Hf O O O O O Hf O Hf Hf O O O Hf Hf O Hf Hf O O Hf Hf O O O O O O O O O Hf O O Hf Hf O O O O O O O Hf O O O Hf Hf Hf O Hf Hf O O O Hf O O O Hf O O O Hf O Hf O Hf O O Mo Mo O O O O O O O O Ta O O Mo O Mo O O O O O Ta O O Ta Ta O O O", "tags": "111010101100111010101010011111110101000001110000000000011001110011110001112212122212112122222111111122121221212212112121112111222212211221112122111111111111111111111111111111", "positions_angstrom": [[2.61, 5.653, 11.492], [8.108, 8.228, 9.783], [7.613, 0.168, 14.543], [5.884, 2.443, 5.446], [2.287, 1.249, 12.749], [0.564, 1.267, 5.36], [7.26, 1.831, 12.272], [8.22, 1.629, 8.246], [8.82, 5.936, 9.226], [5.478, 7.782, 11.526], [4.979, 0.571, 7.211], [3.121, 4.092, 7.628], [8.064, 5.226, 16.76], [0.662, 9.417, 9.638], [1.347, 0.204, 11.894], [8.508, 2.124, 5.206], [9.231, 10.308, 10.996], [9.2, 8.319, 5.823], [1.654, 8.397, 8.926], [8.0, 7.351, 5.217], [5.281, 0.551, 9.887], [5.835, 0.018, 8.464], [8.163, 9.048, 11.2], [1.862, 1.843, 8.723], [3.276, 1.653, 5.577], [4.495, 8.029, 8.827], [8.152, 1.977, 9.795], [2.912, 4.939, 9.028], [9.169, 5.985, 12.04], [1.799, 5.506, 10.092], [8.07, 4.137, 10.997], [1.357, 6.969, 9.596], [7.012, 6.582, 7.494], [9.293, 5.201, 10.592], [3.934, 6.487, 6.115], [3.18, 8.876, 9.235], [9.583, 1.3, 7.442], [5.411, 6.386, 5.421], [4.66, 1.943, 6.395], [0.157, 7.94, 5.174], [6.974, 6.236, 5.892], [0.643, 1.512, 9.771], [3.21, 2.071, 9.565], [7.256, 2.715, 10.937], [1.915, 0.639, 7.631], [9.534, 1.0, 5.839], [1.792, 3.168, 7.76], [2.84, 7.321, 5.256], [8.152, 7.243, 8.454], [7.395, 0.229, 8.057], [2.162, 9.77, 5.37], [4.149, 7.168, 7.557], [7.429, 4.682, 5.574], [3.195, 5.057, 6.34], [1.643, 8.293, 5.753], [1.16, 7.194, 13.296], [5.041, 7.205, 10.075], [9.048, 9.944, 5.572], [7.467, 2.858, 7.488], [8.673, 8.553, 12.707], [5.648, 2.942, 10.592], [3.935, 1.35, 15.262], [4.41, 3.12, 7.484], [1.981, 0.748, 5.986], [4.463, 1.811, 10.54], [0.355, 4.727, 10.345], [5.734, 8.938, 8.396], [1.21, 2.411, 13.24], [7.337, 3.072, 5.88], [9.196, 7.953, 7.426], [1.437, 8.235, 7.35], [0.31, 0.135, 10.619], [10.342, 0.074, 14.464], [0.399, 3.441, 21.193], [2.312, 0.48, 24.398], [0.56, 6.878, 24.823], [6.582, 2.923, 15.862], [2.316, 9.726, 22.814], [6.454, 0.726, 18.335], [5.813, 9.734, 22.811], [9.311, 0.481, 24.396], [5.813, 7.206, 23.012], [9.447, 9.594, 20.638], [5.812, 0.483, 24.395], [7.263, 5.777, 20.648], [9.296, 3.789, 19.044], [5.812, 1.956, 23.005], [7.758, 2.045, 18.973], [7.564, 8.32, 23.294], [7.563, 4.438, 24.768], [5.812, 5.733, 24.4], [0.564, 3.066, 23.296], [4.064, 4.437, 24.771], [8.716, 2.479, 17.182], [3.491, 6.134, 18.415], [1.946, 0.659, 18.053], [4.121, 8.026, 12.354], [4.229, 8.404, 21.119], [1.964, 2.35, 18.97], [6.29, 3.525, 18.729], [0.563, 4.436, 24.768], [9.313, 7.202, 23.002], [0.946, 10.397, 19.637], [7.566, 6.88, 24.822], [7.728, 8.547, 21.134], [7.563, 3.07, 23.294], [2.313, 7.199, 23.008], [0.62, 8.505, 21.238], [4.061, 8.318, 23.298], [9.027, 4.566, 20.828], [7.563, 9.688, 24.77], [0.561, 9.685, 24.765], [1.871, 5.44, 19.521], [2.313, 1.949, 23.007], [8.664, 8.341, 15.935], [4.771, 6.036, 20.017], [4.06, 6.879, 24.826], [5.732, 4.296, 20.528], [9.314, 1.952, 23.007], [6.302, 8.141, 18.618], [2.043, 7.795, 19.191], [2.196, 3.671, 20.332], [4.062, 3.069, 23.296], [5.188, 3.873, 16.952], [3.79, 4.199, 18.393], [2.434, 9.306, 20.583], [2.312, 5.729, 24.4], [5.812, 4.484, 22.813], [4.062, 1.629, 24.822], [4.064, 9.687, 24.772], [5.21, 9.832, 17.767], [7.562, 1.63, 24.82], [9.31, 9.729, 22.812], [8.796, 0.799, 20.04], [6.072, 7.58, 20.496], [9.314, 4.479, 22.81], [0.562, 1.627, 24.826], [10.147, 6.215, 20.669], [6.867, 7.304, 16.522], [3.538, 10.237, 19.105], [9.312, 5.732, 24.394], [0.024, 3.936, 15.821], [0.564, 8.315, 23.294], [2.315, 4.478, 22.815], [7.489, 3.149, 21.034], [9.377, 4.16, 17.152], [2.51, 8.115, 16.324], [3.901, 8.104, 17.49], [0.952, 1.512, 16.48], [7.26, 6.615, 14.618], [6.523, 9.051, 11.515], [3.828, 2.853, 15.853], [4.064, 3.304, 21.132], [6.234, 6.441, 12.064], [3.793, 0.382, 16.603], [7.548, 5.67, 13.081], [3.343, 5.667, 14.163], [5.297, 5.883, 16.928], [0.358, 6.942, 19.235], [5.964, 8.928, 16.141], [2.785, 6.767, 13.007], [2.746, 0.798, 14.252], [8.964, 2.364, 14.484], [6.947, 4.014, 13.537], [5.279, 1.248, 14.362], [9.708, 8.292, 18.999], [7.011, 2.083, 14.229], [3.0, 8.319, 14.68], [1.339, 9.31, 16.869], [8.879, 9.394, 14.434], [0.229, 1.952, 14.839], [10.316, 5.88, 17.931], [2.101, 6.435, 16.734], [3.67, 1.596, 11.951]]}, "structure_after_r2SCAN": {"cell_angstrom": [10.5, 10.5, 30.0], "elements": "O O O O Si O O Si O Si O Si O O O O O Si Si O O Si Si Si O Si O O O Si O O O Si Si O O O Si O Si O O Si O Si O O Si O O O O O Si O O O O O O Si O Si Si O O O Si O O Si O O Hf O O O O O Hf O Hf Hf O O O Hf Hf O Hf Hf O O Hf Hf O O O O O O O O O Hf O O Hf Hf O O O O O O O Hf O O O Hf Hf Hf O Hf Hf O O O Hf O O O Hf O O O Hf O Hf O Hf O O Mo Mo O O O O O O O O Ta O O Mo O Mo O O O O O Ta O O Ta Ta O O O", "tags": "111010101100111010101010011111110101000001110000000000011001110011110001112212122212112122222111111122121221212212112121112111222212211221112122111111111111111111111111111111", "positions_angstrom": [[2.491, 5.734, 11.46], [8.181, 8.232, 9.768], [8.077, -0.035, 14.447], [5.884, 2.443, 5.446], [2.53, 1.108, 12.769], [0.564, 1.267, 5.36], [7.399, 1.754, 12.186], [8.22, 1.629, 8.246], [8.82, 5.912, 9.186], [5.63, 7.676, 11.532], [4.979, 0.571, 7.211], [3.121, 4.092, 7.628], [8.69, 5.185, 16.808], [0.736, 9.405, 9.647], [1.518, 0.166, 11.864], [8.508, 2.124, 5.206], [9.33, 10.304, 11.022], [9.2, 8.319, 5.823], [1.665, 8.332, 8.93], [8.0, 7.351, 5.217], [5.318, 0.531, 9.892], [5.835, 0.018, 8.464], [8.296, 9.002, 11.21], [1.862, 1.843, 8.723], [3.276, 1.653, 5.577], [4.556, 7.953, 8.862], [8.239, 1.998, 9.777], [2.938, 4.937, 9.028], [9.368, 5.896, 11.96], [1.768, 5.483, 10.039], [8.09, 4.146, 10.977], [1.228, 6.895, 9.499], [7.012, 6.582, 7.494], [9.355, 5.148, 10.502], [3.934, 6.487, 6.115], [3.201, 8.693, 9.347], [9.583, 1.3, 7.442], [5.411, 6.386, 5.421], [4.66, 1.943, 6.395], [0.157, 7.94, 5.174], [6.974, 6.236, 5.892], [0.675, 1.504, 9.791], [3.233, 2.048, 9.56], [7.312, 2.699, 10.905], [1.915, 0.639, 7.631], [9.534, 1.0, 5.839], [1.792, 3.168, 7.76], [2.84, 7.321, 5.256], [8.152, 7.243, 8.454], [7.395, 0.229, 8.057], [2.162, 9.77, 5.37], [4.149, 7.168, 7.557], [7.429, 4.682, 5.574], [3.195, 5.057, 6.34], [1.643, 8.293, 5.753], [1.297, 7.396, 13.444], [5.257, 7.125, 10.041], [9.048, 9.944, 5.572], [7.467, 2.858, 7.488], [8.939, 8.422, 12.612], [5.717, 2.934, 10.544], [4.365, 1.099, 15.167], [4.41, 3.12, 7.484], [1.981, 0.748, 5.986], [4.522, 1.812, 10.502], [0.376, 4.595, 10.202], [5.72, 8.94, 8.397], [1.554, 2.295, 13.343], [7.337, 3.072, 5.88], [9.196, 7.953, 7.426], [1.437, 8.235, 7.35], [0.408, 0.118, 10.64], [10.777, -0.078, 14.488], [1.263, 3.208, 21.035], [3.186, 0.205, 24.255], [1.433, 6.604, 24.679], [7.041, 2.637, 15.818], [3.189, 9.452, 22.671], [7.136, 0.53, 18.118], [6.686, 9.459, 22.667], [10.185, 0.206, 24.253], [6.686, 6.932, 22.868], [10.294, 9.396, 20.487], [6.686, 0.209, 24.252], [8.107, 5.524, 20.507], [10.078, 3.444, 18.875], [6.686, 1.682, 22.862], [8.461, 1.819, 18.771], [8.437, 8.046, 23.151], [8.436, 4.163, 24.624], [6.686, 5.458, 24.256], [1.437, 2.791, 23.153], [4.937, 4.162, 24.628], [9.292, 2.408, 16.948], [4.248, 5.995, 18.386], [2.55, 0.451, 17.974], [4.206, 7.928, 12.241], [5.059, 8.148, 20.969], [2.758, 2.078, 18.938], [6.929, 3.261, 18.621], [1.436, 4.161, 24.624], [10.186, 6.927, 22.858], [1.667, 10.183, 19.636], [8.439, 6.606, 24.678], [8.586, 8.285, 20.99], [8.437, 2.796, 23.15], [3.186, 6.924, 22.865], [1.464, 8.169, 21.079], [4.935, 8.044, 23.155], [9.933, 4.229, 20.68], [8.436, 9.413, 24.626], [1.434, 9.411, 24.622], [2.659, 5.34, 19.595], [3.186, 1.674, 22.863], [9.189, 8.157, 15.85], [5.607, 5.782, 19.896], [4.934, 6.604, 24.683], [6.603, 4.076, 20.453], [10.187, 1.677, 22.864], [6.998, 7.943, 18.489], [2.824, 7.622, 19.046], [3.1, 3.483, 20.197], [4.935, 2.795, 23.153], [5.698, 3.611, 16.919], [4.34, 4.004, 18.369], [3.261, 9.064, 20.475], [3.186, 5.455, 24.256], [6.685, 4.21, 22.669], [4.935, 1.354, 24.679], [4.937, 9.413, 24.628], [5.848, 9.657, 17.642], [8.435, 1.356, 24.677], [10.184, 9.455, 22.668], [9.484, 0.492, 19.766], [6.932, 7.327, 20.372], [10.187, 4.204, 22.667], [1.436, 1.352, 24.682], [10.841, 5.986, 20.578], [7.448, 7.13, 16.461], [4.243, 10.051, 18.998], [10.186, 5.457, 24.25], [0.537, 3.838, 15.631], [1.437, 8.041, 23.15], [3.188, 4.203, 22.672], [8.337, 2.883, 20.873], [10.015, 4.085, 17.062], [3.122, 7.938, 16.321], [4.602, 7.896, 17.381], [1.394, 1.352, 16.54], [7.719, 6.424, 14.558], [6.666, 8.955, 11.574], [4.303, 2.576, 15.84], [4.933, 3.048, 21.008], [6.339, 6.35, 12.151], [4.302, 0.088, 16.483], [7.76, 5.508, 12.993], [3.317, 5.534, 14.028], [5.869, 5.615, 16.868], [1.142, 6.714, 19.201], [6.543, 8.743, 16.014], [2.841, 6.782, 13.002], [3.125, 0.58, 14.196], [9.353, 2.169, 14.336], [7.256, 3.855, 13.564], [5.689, 0.996, 14.255], [10.518, 8.07, 18.883], [7.411, 1.868, 14.15], [3.497, 8.115, 14.641], [1.921, 9.109, 16.852], [9.363, 9.203, 14.34], [0.587, 1.822, 14.914], [11.066, 5.596, 17.91], [2.759, 6.254, 16.71], [3.842, 1.572, 11.941]]}, "run_times": ["melt and quench of 2 cells with the learned potential PET-MAD, 64 runs (174 atoms): 3,138 to 5,772 s each on 4 vCPUs (AMD EPYC, Intel Xeon).", "r²SCAN relaxation, 128 runs (174 atoms): 139 to 947 s each on 16 vCPUs (AMD EPYC, Intel Xeon).", "HSE06 single point, 4 runs (174 atoms): 534 to 1,585 s each on 16 vCPUs (AMD EPYC, Intel Xeon)."]}